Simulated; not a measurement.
{"formula": "MgSeO3", "space_group": "Pnma", "property": "dielectric response", "method": {"name": "r²SCAN perturbation theory, at 0 K", "program": "dft", "known_error": "In our tests against measurements, in r²SCAN, electronic permittivities of main-group and closed-shell compounds were typically 4% too high (65 crystals), and static ones under 20 were 4% off (85, mostly measured at room temperature)."}, "notes": ["The indices and the reflectance, at normal incidence, hold well below the gap and above the vibrations, and the polarisability is by Clausius and Mossotti's relation. A single permittivity is a mean over directions, and the single index and the reflectance follow from the mean electronic permittivity. The principal indices are listed lowest first, and the birefringence is their spread.", "Tensors have x along a and y in the plane of a and b, and a Born tensor is that of the atom at its site's listed position, with a row for each direction of the field. An element's sites are numbered in the structure's order.", "The listed frequencies are harmonic, at Γ and transverse, with each degenerate set given once. Stability away from Γ wasn't calculated.", "The remaining notes are on the crystal's structure and ground state.", "A real form can lie above another if it is made at high pressure or temperature. DFT can also misrank two forms, as r²SCAN puts rutile above anatase, and hcp Co above bcc.", "The gap in r²SCAN is typically 20 to 30% too narrow, by our tests."], "caution": "The crystal's structure or ground state is in some doubt; see the notes after the results.", "values": {"static_permittivity": 9.35, "electronic_permittivity": 3.54, "ionic_permittivity": 5.81, "refractive_index": 1.88, "principal_refractive_indices": [1.787, 1.915, 1.936], "birefringence": 0.149, "reflectance_below_the_gap": 0.093, "electronic_polarisability_Å3_per_formula_unit": 6.22, "static_permittivity_tensor": [[7.24, 0, 0], [0, 10.6, 0], [0, 0, 10.2]], "electronic_permittivity_tensor": [[3.19, 0, 0], [0, 3.75, 0], [0, 0, 3.67]], "born_charges_e": [{"site": "Mg", "mean": 2.3, "tensor": [[2.22, 0.07, -0.17], [-0.15, 2.26, 0.38], [0.18, -0.37, 2.4]]}, {"site": "Se", "mean": 3.03, "tensor": [[2.46, 0, -0.23], [0, 3.53, 0], [-0.28, 0, 3.12]]}, {"site": "O1", "mean": -1.77, "tensor": [[-1.25, 0, 0.02], [0, -1.4, 0], [-0.38, 0, -2.67]]}, {"site": "O2", "mean": -1.78, "tensor": [[-1.72, 0.21, 0.12], [0.72, -2.19, -0.24], [0.38, -0.4, -1.43]]}], "infrared_active_frequencies_cm-1": [147, 147, 157, 251, 252, 261, 268, 274, 278, 298, 299, 301, 333, 350, 362, 379, 428, 459, 470, 481, 660, 690, 709, 768, 795], "permittivity_that_each_adds": [0.01, 0.08, 0.3, 0.41, 0.15, 0.47, 0.73, 0.26, 1.0, 0.0, 0.06, 0.39, 0.07, 0.06, 0.06, 0.14, 0.07, 0.25, 0.35, 0.1, 0.4, 0.33, 0.0, 0.11, 0.0], "other_optical_frequencies_cm-1": [140, 152, 155, 164, 164, 184, 205, 207, 231, 241, 254, 279, 279, 284, 305, 319, 352, 388, 393, 414, 417, 425, 428, 449, 500, 661, 682, 682, 689, 752, 754, 764], "highest_polar_longitudinal_frequency_cm-1": 823}, "structure": {"cell": {"a": 5.933, "b": 7.663, "c": 5.004}, "sites": [["Mg", "4a", 0, 0, 0], ["Se", "4c", 0.0224, 0.25, 0.4819], ["O", "4c", 0.0691, 0.25, 0.8208], ["O", "8d", 0.1825, 0.0787, 0.3619]], "relaxed_in": "r²SCAN", "starting_structure": "a calculated one from the Materials Project"}, "ground_state": {"method": "r²SCAN", "program": "dft", "energy_above_hull_meV_per_atom": 37, "magnetic_order": "none"}, "notes_on_the_results": {"notes": ["Of the 5.81 that the ions add to the mean permittivity, 1.00 comes from the vibration at 278 cm⁻¹ (kinetic energy 76% Mg, 13% O and 11% Se), 0.73 from that at 268 cm⁻¹ (60% O and 39% Mg) and 0.47 from that at 261 cm⁻¹ (76% Mg and 17% Se). The lowest vibration that adds 0.1 or more is at 157 cm⁻¹ (47% Mg and 43% O), and adds 0.30. The polar vibrations' mean frequency, weighted by what each adds and taken over inverse squares, is 291 cm⁻¹. That leaves out those under 157 cm⁻¹, which together add only 0.09.", "The lowest optical vibration's kinetic energy is 73% Se, 17% O and 11% Mg, and the highest one's 89% O and 11% Se.", "The structure's symmetry forbids piezoelectricity.", "The remaining notes are on the crystal's structure and ground state.", "The crystal lies 37 meV per atom above another structure of this formula, one built by analogy with a form of NiSeO₃, in space group C2/c."]}, "run_times": {"this_property": ["r²SCAN DFPT Γ-point phonons, permittivity and Born charges with their ground state (20 atoms, 54 k-points, further k-points of its own for the field's response): 34 s on 16 vCPUs (AMD EPYC)."]}}